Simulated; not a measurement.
{"formula": "YRu2", "space_group": "P6_3/mmc", "property": "Raman spectrum", "method": {"name": "harmonic modes at Γ, from force constants by displacements in r²SCAN", "program": "The DFT code, with our own scripts for the modes and their symmetries", "known_error": "In our tests on 8 metals, half of 23 measured Raman lines were met within 2.1%, but three were 13 to 15% off."}, "notes": ["The lines' areas aren't calculated.", "Scattering by magnons is left out.", "The k-points can move a metal's low modes far: in our tests a denser mesh raised one by half in one metal, and made a large imaginary one real in another."], "caution": "Some of these results are doubtful; see the notes after them.", "values": {"lines_allowed_by_symmetry": 7, "strongest_line_cm-1": null, "strongest_line_percent_of_area": null, "strongest_line_efficiency_1e-9_per_cm_per_sr": null, "total_efficiency_1e-9_per_cm_per_sr": null, "lines": [{"frequency_cm-1": 57, "symmetry": "E2g", "kinetic_energy_and_motion": "Ru 99%"}, {"frequency_cm-1": 93, "symmetry": "E2g", "kinetic_energy_and_motion": "Ru 77%, Y 23%"}, {"frequency_cm-1": 161, "symmetry": "E1g", "kinetic_energy_and_motion": "Ru 99%"}, {"frequency_cm-1": 173, "symmetry": "E1g", "kinetic_energy_and_motion": "Y 99%"}, {"frequency_cm-1": 182, "symmetry": "A1g", "kinetic_energy_and_motion": "Y 98%"}, {"frequency_cm-1": 203, "symmetry": "E2g", "kinetic_energy_and_motion": "Y 75%, Ru 25%"}, {"frequency_cm-1": 239, "symmetry": "A1g", "kinetic_energy_and_motion": "Ru 98%"}], "optical_modes_by_where_symmetry_allows_them": {"Raman": "2A1g + 2E1g + 3E2g", "infrared": "2A2u + 3E1u", "neither Raman nor infrared": "A2g + 2B1g + B1u + 3B2u + 3E2u"}}, "structure": {"cell": {"a": 5.223, "c": 8.951}, "sites": [["Y", "4f", "1/3", "2/3", 0.0677], ["Ru", "2a", 0, 0, 0], ["Ru", "6h", 0.8296, 0.6592, 0.25]], "relaxed_in": "r²SCAN", "starting_structure": "a calculated one from the Materials Project"}, "ground_state": {"method": "r²SCAN", "program": "dft", "energy_above_hull_meV_per_atom": 0, "magnetic_order": "ferromagnetic", "kind_of_order_is_decided_in_this_method": false}, "notes_on_the_results": {"notes": ["In r²SCAN the crystal has no gap, so any laser would be in resonance.", "The lowest frequency is too near zero to tell whether the crystal would distort, since for such a vibration a real one under 21 cm⁻¹ can't be told from an imaginary one.", "An imaginary mode, E1u at 4i cm⁻¹, isn't Raman-active, and so isn't among the lines.", "A separate calculation of its harmonic spectrum, by frozen waves, found no imaginary mode at its own wavevectors.", "The remaining notes are on the crystal's structure and ground state.", "Learned potentials relaxed some other structures of this formula and put them higher, and DFT didn't calculate them, so one may still be lower.", "The magnetic order is undecided, since the lowest states are too close to rank with confidence. DFT often gives a metal weak moments that the real one lacks, so this one's may not be real."]}, "run_times": {"this_property": ["r²SCAN finite-difference Γ-point phonons with their ground state (12 atoms, 600 k-points, spin-polarised): 11 min on 16 vCPUs (AMD EPYC)."]}}